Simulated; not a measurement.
{"material": "amorphous SiO₂/largely crystalline HfO₂ with an oxide layer of 75% Zr and 25% Sn", "family": "dipole layers between amorphous silica and largely crystalline hafnia", "design": {"dopant": "Zr", "codopant": "Sn", "share": 25}, "added_cations_1e14_per_cm2": {"Sn": 1.81, "Zr": 5.44}, "method": "Learned potentials made this structure. NEP89 quenched the two films, and PET-MAD relaxed them, and then, with every mass set to 25 u, melted the middle of the stack at 5000 K, held it at 3200 K for 4.5 ps, cooled it to 1400 K in 9 ps and then to 100 K, and relaxed it. r²SCAN at 500 eV (PAW, Γ point, dipole correction) then relaxed it for up to 12 steps, towards 0.12 eV/Å. Atoms tagged 0 stayed where the potentials put them, and those tagged 2 moved as one body. The undoped stacks' and crystalline oxides' values were calculated beforehand in the DFT code, with the same PAW files. A threshold shift is the vacuum step of a blank, which is the same stack with a layer of HfO₂, less this stack's.", "check_against_measurements": "This method missed its check: for six elements, differences between mean shifts were 0.32 V off, where 0.25 was allowed and predicting no change gives 0.44. That supports a large change's direction, and not its size. The other quantities are unchecked. No measured shift was compared for Sn. No measured shift was compared for Zr.", "limits": "There is no silicon channel, gate metal or fixed charge, and the layer was put at the interface by hand. The potentials have no explicit long-range electrostatics. PET-MAD's energies favour large dipoles more than r²SCAN's do, so it probably exaggerates differences between layers. The slab's free faces can set its gap. The melt's height is fixed by an assumed volume for each oxide, which the added thickness mostly repeats.", "note": "This is one small glass. Its step scatters from glass to glass by 0.6 to 1.2 V, depending on the layer, so only the mean of many is a prediction. A state's shares are as the DFT code divides it among the atoms, and another division would give other shares.", "zero_of_the_shifts": "The blank only adds HfO₂ to HfO₂, which should shift nothing, yet its vacuum step lies 0.26 ± 0.05 V from that of the stack with no layer, for an unknown cause. So the zero of these shifts is unsure by about that much, and those from the blank were mostly more negative than the measured ones. This layer's mean shift is negative from the blank and positive from the stack with no layer, so the calculation doesn't show which way it moves a threshold.", "threshold_shift_of_all_cells_V": {"mean": -0.15, "standard_error": 0.069, "cells": 124, "mean_from_the_stack_with_no_layer": 0.107}, "r2SCAN": {"vacuum_step_hafnia_less_silica_eV": -0.314, "slab_gap_eV": 1.579, "highest_filled_state_shares": {"O": 0.96, "Si": 0.0, "Hf": 0.04, "Zr": 0.0, "Sn": 0.0}, "lowest_empty_state_shares": {"O": 0.58, "Si": 0.02, "Hf": 0.04, "Zr": 0.01, "Sn": 0.36}, "threshold_shift_V": -1.187, "largest_force_left_eV_per_angstrom": 1.679, "dopants": {"Sn": {"effective_coordination_number": 4.67, "oxygen_bond_angstrom": 2.027, "share_of_its_oxygens_on_Si": 0.25, "share_of_its_oxygens_on_Hf": 0.75}, "Zr": {"effective_coordination_number": 5.28, "oxygen_bond_angstrom": 2.081, "share_of_its_oxygens_on_Si": 0.17, "share_of_its_oxygens_on_Hf": 0.83}}, "Si_O_Si_bridges": 42, "oxygens_on_one_Si": 12, "O_O_bonds": 0}, "structure_from_the_learned_potentials": {"cell_angstrom": [10.5, 10.5, 29.0], "elements": "O Si O O O O Si O O O Si O O O Si O O Si O Si O Si O O O Si O Si Si O Si Si O O O O Si O O O O O Si O O O O O Si Si Si Si O O O O O O O O Si O O Si Si Si O O Si O Si O O Hf O Hf Hf Hf Hf O Hf O Hf Hf O O Hf O Hf O Hf O Hf O O Hf O O O Hf O Hf O O O O O O O O O O Hf O O O O O O O O O O O Hf Hf Hf O Hf O O Hf O O O O Hf O Hf O Hf O O O O O Zr O O Sn O O Sn Zr O O Zr O Zr Zr O Zr O O O O O O", "tags": "010100001001101001000101011101000010001111011110110101011011111010010011112211221221121212112222111112212221122121222111122212211112121112222121111111111111111111111111", "positions_angstrom": [[2.121, 7.28, 5.078], [6.493, 8.355, 9.79], [10.264, 1.556, 7.813], [8.808, 2.472, 19.096], [2.691, 8.242, 7.567], [8.355, 8.876, 6.632], [4.831, 10.38, 5.962], [0.05, 10.174, 5.852], [4.775, 2.566, 13.327], [6.27, 8.581, 8.2], [0.687, 0.964, 6.589], [2.396, 8.735, 11.434], [1.567, 2.489, 9.6], [10.127, 7.461, 5.449], [2.398, 10.127, 12.266], [0.096, 8.623, 7.865], [5.405, 4.219, 6.228], [5.036, 5.806, 10.06], [1.073, 3.748, 7.418], [0.381, 2.865, 8.572], [3.674, 9.359, 5.383], [9.465, 3.782, 11.0], [3.021, 3.514, 5.555], [9.731, 8.786, 12.326], [0.8, 4.905, 5.094], [4.149, 3.854, 12.441], [3.973, 4.882, 13.644], [4.915, 2.523, 14.945], [0.868, 6.426, 5.662], [4.941, 4.54, 11.12], [1.425, 3.586, 5.842], [3.498, 0.993, 8.184], [4.831, 1.484, 5.487], [4.603, 10.494, 7.554], [5.995, 1.391, 11.167], [6.742, 6.724, 6.47], [9.913, 8.779, 6.402], [4.023, 2.496, 7.786], [3.73, 0.808, 9.773], [2.81, 3.174, 11.819], [8.401, 0.388, 11.491], [7.648, 9.101, 17.913], [6.857, 8.356, 6.714], [3.691, 6.69, 10.219], [1.832, 6.152, 11.984], [9.744, 3.656, 9.393], [6.239, 6.854, 10.36], [1.055, 6.288, 7.28], [2.318, 7.207, 10.901], [8.339, 9.267, 11.678], [1.317, 7.613, 8.17], [8.549, 1.836, 14.669], [0.813, 2.128, 5.439], [1.766, 10.025, 13.734], [2.126, 0.716, 7.332], [3.958, 0.115, 12.246], [1.531, 0.773, 11.518], [6.137, 9.443, 5.718], [8.069, 3.009, 11.282], [1.244, 7.251, 9.701], [4.824, 0.308, 10.888], [9.535, 5.254, 11.58], [3.727, 3.268, 15.884], [5.452, 5.758, 6.841], [7.451, 1.635, 11.858], [3.242, 7.932, 6.05], [4.287, 6.706, 6.234], [5.448, 9.396, 10.46], [4.372, 2.923, 6.243], [5.309, 5.519, 8.448], [1.574, 2.346, 11.22], [8.02, 8.697, 10.189], [5.566, 3.304, 18.343], [9.449, 4.887, 19.245], [2.592, 3.471, 21.901], [4.342, 4.885, 22.387], [8.946, 5.178, 15.924], [9.534, 0.756, 19.811], [4.342, 10.132, 22.4], [6.096, 5.997, 22.107], [6.072, 5.268, 19.116], [9.591, 3.467, 21.905], [0.842, 4.883, 22.387], [2.607, 5.276, 19.265], [2.916, 0.396, 18.426], [2.592, 0.745, 22.104], [4.244, 7.61, 17.377], [4.341, 8.758, 23.872], [10.346, 9.497, 14.09], [7.838, 3.51, 23.86], [6.21, 9.186, 19.568], [7.812, 4.628, 17.727], [9.593, 2.216, 23.489], [2.591, 8.719, 21.917], [4.339, 3.513, 23.858], [0.843, 10.131, 22.4], [5.808, 6.571, 13.682], [7.715, 4.894, 20.264], [0.849, 10.418, 20.346], [4.131, 1.984, 17.687], [5.153, 9.293, 17.784], [7.844, 4.883, 22.39], [0.842, 6.317, 23.918], [7.923, 10.203, 20.265], [4.343, 1.074, 23.917], [6.089, 3.473, 21.903], [6.09, 8.72, 21.917], [2.766, 3.43, 18.34], [5.028, 5.724, 17.343], [0.843, 1.073, 23.919], [0.845, 3.512, 23.858], [6.173, 0.971, 18.094], [2.592, 7.464, 23.496], [6.007, 7.268, 19.246], [7.848, 6.317, 23.921], [9.592, 0.74, 22.109], [6.094, 0.745, 22.107], [0.835, 4.983, 20.133], [6.151, 3.503, 15.409], [7.804, 1.255, 16.042], [7.144, 6.145, 15.787], [9.594, 5.995, 22.103], [9.59, 8.716, 21.916], [4.342, 6.318, 23.916], [6.61, 10.048, 16.456], [7.841, 10.13, 22.402], [6.093, 2.221, 23.488], [9.986, 0.118, 18.014], [2.503, 9.258, 19.779], [10.314, 4.211, 17.44], [3.192, 7.389, 19.131], [2.593, 2.222, 23.486], [4.409, 9.844, 20.295], [2.591, 5.997, 22.102], [0.836, 4.964, 14.952], [0.999, 8.649, 18.483], [5.232, 5.364, 15.268], [7.843, 1.072, 23.922], [9.594, 7.463, 23.496], [0.842, 8.758, 23.872], [6.094, 7.466, 23.498], [4.372, 5.006, 20.181], [7.838, 8.757, 23.874], [2.114, 5.743, 17.336], [5.702, 8.624, 15.334], [7.168, 8.805, 12.705], [1.4, 10.429, 17.097], [9.788, 0.896, 14.295], [8.371, 9.071, 15.288], [4.304, 8.049, 13.795], [0.202, 3.011, 11.79], [2.744, 8.788, 16.567], [7.421, 7.593, 14.312], [0.244, 5.787, 13.137], [8.951, 3.339, 15.094], [9.284, 6.809, 18.978], [1.572, 3.8, 16.526], [10.029, 6.794, 16.512], [9.557, 8.355, 17.753], [1.487, 7.224, 15.909], [3.645, 6.767, 15.464], [7.372, 2.569, 17.641], [8.954, 6.235, 14.054], [4.954, 1.122, 15.8], [0.855, 7.526, 14.051], [0.332, 9.082, 16.022], [1.582, 1.783, 16.439], [7.422, 1.745, 13.487]]}, "structure_after_r2SCAN": {"cell_angstrom": [10.5, 10.5, 29.0], "elements": "O Si O O O O Si O O O Si O O O Si O O Si O Si O Si O O O Si O Si Si O Si Si O O O O Si O O O O O Si O O O O O Si Si Si Si O O O O O O O O Si O O Si Si Si O O Si O Si O O Hf O Hf Hf Hf Hf O Hf O Hf Hf O O Hf O Hf O Hf O Hf O O Hf O O O Hf O Hf O O O O O O O O O O Hf O O O O O O O O O O O Hf Hf Hf O Hf O O Hf O O O O Hf O Hf O Hf O O O O O Zr O O Sn O O Sn Zr O O Zr O Zr Zr O Zr O O O O O O", "tags": "010100001001101001000101011101000010001111011110110101011011111010010011112211221221121212112222111112212221122121222111122212211112121112222121111111111111111111111111", "positions_angstrom": [[2.121, 7.28, 5.078], [6.618, 8.452, 9.757], [10.264, 1.556, 7.813], [8.628, 3.041, 19.013], [2.691, 8.242, 7.567], [8.355, 8.876, 6.632], [4.831, 10.38, 5.962], [0.05, 10.174, 5.852], [4.626, 2.801, 13.344], [6.27, 8.581, 8.2], [0.687, 0.964, 6.589], [2.523, 8.938, 11.284], [1.52, 2.447, 9.647], [10.127, 7.461, 5.449], [2.614, 10.263, 12.161], [0.096, 8.623, 7.865], [5.405, 4.219, 6.228], [5.116, 5.922, 10.034], [1.073, 3.748, 7.418], [0.381, 2.865, 8.572], [3.674, 9.359, 5.383], [9.509, 3.97, 10.95], [3.021, 3.514, 5.555], [9.852, 9.256, 12.175], [0.8, 4.905, 5.094], [4.118, 4.082, 12.385], [3.982, 5.161, 13.558], [4.712, 2.995, 14.957], [0.868, 6.426, 5.662], [5.006, 4.673, 11.112], [1.425, 3.586, 5.842], [3.498, 0.993, 8.184], [4.831, 1.484, 5.487], [4.603, 10.494, 7.554], [6.006, 1.634, 11.087], [6.742, 6.724, 6.47], [9.913, 8.779, 6.402], [4.023, 2.496, 7.786], [3.74, 0.841, 9.794], [2.748, 3.486, 11.74], [8.43, 0.73, 11.27], [7.489, 9.518, 17.807], [6.857, 8.356, 6.714], [3.775, 6.808, 10.256], [1.888, 6.511, 12.127], [9.787, 3.755, 9.359], [6.346, 6.954, 10.337], [1.055, 6.288, 7.28], [2.404, 7.36, 10.893], [8.462, 9.611, 11.451], [1.317, 7.613, 8.17], [8.483, 2.262, 14.615], [0.813, 2.128, 5.439], [2.323, 9.916, 13.705], [2.126, 0.716, 7.332], [4.215, 0.113, 12.228], [1.701, 0.998, 11.8], [6.137, 9.443, 5.718], [8.033, 3.346, 11.214], [1.321, 7.315, 9.723], [4.971, 0.431, 10.802], [9.666, 5.453, 11.503], [3.505, 3.75, 15.854], [5.452, 5.758, 6.841], [7.467, 1.933, 11.744], [3.242, 7.932, 6.05], [4.287, 6.706, 6.234], [5.608, 9.554, 10.362], [4.372, 2.923, 6.243], [5.309, 5.519, 8.448], [1.557, 2.523, 11.259], [8.16, 8.882, 10.038], [5.41, 3.78, 18.32], [9.268, 5.306, 19.214], [2.409, 4.102, 21.819], [4.16, 5.516, 22.305], [8.758, 5.656, 15.811], [9.354, 1.315, 19.765], [4.159, 10.763, 22.318], [5.914, 6.628, 22.024], [5.888, 5.769, 19.051], [9.408, 4.098, 21.823], [0.659, 5.513, 22.305], [2.396, 5.754, 19.293], [2.74, 0.934, 18.346], [2.409, 1.376, 22.022], [3.996, 8.022, 17.553], [4.158, 9.389, 23.79], [9.974, 9.834, 14.12], [7.655, 4.141, 23.777], [6.025, 9.739, 19.502], [7.607, 5.142, 17.568], [9.41, 2.847, 23.406], [2.409, 9.35, 21.835], [4.156, 4.144, 23.775], [0.66, 10.762, 22.318], [5.265, 7.416, 13.561], [7.512, 5.441, 20.161], [0.688, 11.022, 20.247], [3.931, 2.501, 17.707], [4.978, 9.72, 17.632], [7.661, 5.514, 22.308], [0.659, 6.948, 23.835], [7.744, 10.752, 20.162], [4.16, 1.705, 23.835], [5.906, 4.104, 21.821], [5.907, 9.351, 21.835], [2.554, 3.927, 18.307], [4.854, 6.199, 17.224], [0.66, 1.704, 23.836], [0.662, 4.142, 23.775], [6.078, 1.402, 18.102], [2.41, 8.095, 23.414], [5.694, 7.79, 19.129], [7.665, 6.948, 23.838], [9.409, 1.371, 22.027], [5.912, 1.376, 22.024], [0.614, 5.487, 20.088], [5.946, 3.993, 15.363], [7.674, 1.73, 15.978], [6.881, 6.623, 15.473], [9.411, 6.626, 22.02], [9.408, 9.347, 21.833], [4.159, 6.949, 23.834], [6.464, 10.58, 16.472], [7.658, 10.761, 22.32], [5.91, 2.852, 23.405], [9.761, 0.618, 17.979], [2.314, 9.804, 19.766], [10.121, 4.733, 17.368], [2.94, 7.876, 19.223], [2.41, 2.852, 23.404], [4.236, 10.408, 20.176], [2.408, 6.628, 22.019], [0.645, 5.458, 14.922], [0.82, 9.157, 18.46], [5.012, 5.857, 15.174], [7.66, 1.702, 23.84], [9.411, 8.094, 23.414], [0.66, 9.389, 23.79], [5.911, 8.097, 23.416], [4.198, 5.535, 20.099], [7.655, 9.388, 23.791], [1.961, 6.278, 17.342], [5.646, 9.509, 15.008], [7.25, 9.163, 12.434], [1.161, 10.954, 17.117], [9.75, 1.297, 14.333], [8.236, 9.444, 15.021], [3.978, 8.863, 14.267], [0.133, 3.083, 11.785], [2.582, 9.249, 16.574], [7.183, 8.026, 14.001], [0.145, 6.263, 13.098], [8.809, 3.798, 14.998], [9.121, 7.258, 18.989], [1.378, 4.276, 16.506], [9.767, 7.296, 16.469], [9.394, 8.794, 17.842], [1.249, 7.715, 15.957], [3.429, 7.293, 15.421], [7.192, 3.081, 17.568], [8.762, 6.672, 13.89], [4.773, 1.646, 15.882], [0.625, 8.01, 14.068], [0.181, 9.591, 15.982], [1.305, 2.287, 16.393], [7.44, 2.052, 13.373]]}, "run_times": ["melt and quench of 2 cells with the learned potential PET-MAD, 64 runs (168 atoms): 4,384 to 7,392 s each on 4 vCPUs (AMD EPYC).", "r²SCAN relaxation, 128 runs (168 atoms): 112 to 1,447 s each on 16 vCPUs (AMD EPYC, Intel Xeon).", "HSE06 single point, 4 runs (168 atoms): 461 to 690 s each on 16 vCPUs (AMD EPYC, Intel Xeon)."]}